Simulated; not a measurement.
{"molecule": "CrO2H(NMe2)", "what": "How (dimethylamido)hydridodioxochromium ionises, takes up an electron and breaks into ions, in the gas", "formula": "C2H7CrNO2", "ligands": {"NMe2": "dimethylamido"}, "about": "Each species is calculated as one molecule in vacuum, in its lowest form found. Molecules are chosen to fill series, and some have never been made.", "series": ["The ions of CrO2HX, in the gas", "Ions by the loss of O from CrO2HX, in the gas", "Ions by the loss of H from CrO2HX, in the gas", "Ions by the loss of X from CrO2HX, in the gas"], "method": {"program": "PySCF 2.15.1, with density fitting. Our own code converges most of its orbitals, by direct minimisation, moves the atoms, and does some of its sums in a faster order.", "structures": "Relaxed in ωB97X-D3(BJ) and def2-TZVP (def2-SVP on C and H past 12 atoms), with core potentials beyond Kr, and with diffuse s and p functions for an anion. Differences of its forces gave the harmonic vibrations. Hirshfeld's charges and spins rest on spherical, spin-restricted Hartree–Fock atoms in their ground configurations, with fractional fillings.", "search": "A neutral's shapes, conformers and spins were searched with the learned potential OrbMol-v2, and then with DFT. Each ion was relaxed in its likely spins, first in def2-SVP, from the neutral's structure, from forms that the potential proposed and, with up to 8 atoms, from stretched and bent ones. NMe2⁺ also started with a hydrogen moved on to the radical's N, O or S. An ion is given in the lowest form that any start reached, even if its bonds changed. Other isomers weren't searched for, and may lie lower.", "energies": "Differences of single points on those structures, with all electrons and scalar relativity (X2C), in x2c-TZVPPall with diffuse s, p and d functions (on H, x2c-TZVPall with a diffuse s). Each electronic state is the lowest found in ωB97X-D3(BJ), and the other methods start from it. Open shells are unrestricted, and so is a singlet where that was found to lower it. The main method is ωB97M-V, whose VV10 term is added after convergence, and B2GP-PLYP is a double hybrid. Each species has the spin that is lowest in ωB97M-V, unless all three other functionals put another lower. PBE0, and r²SCAN more so, tend to spread a hole or an extra electron too widely, which makes such ions too stable. An anion counts only if it holds its electron, in ωB97M-V and at its own structure, since the energy of one that doesn't depends on the basis.", "CCSD(T)": "On BHandHLYP's determinant of the same state, in x2c-QZVPPall with diffuse s to f functions (on H, x2c-TZVPPall with diffuse s and p). The empty orbitals are cut to the natural ones with fillings over about 10⁻⁴, and MP2 adds the rest. The valence is correlated, with the outer core of groups 1 to 12 and the filled d shell of groups 13 and 14. It isn't extrapolated to a complete basis.", "shared_terms": "Every method's value includes the same spin–orbit shift, from two-component X2C with Boettger's screening, in a split-valence basis, with 30% exact and 70% non-collinear Slater exchange, whose spin part is scaled where a transition metal's spin would otherwise change. In tests that scaling itself lowered a state by up to 0.14 eV (2% of an ionisation energy), and which states had it isn't recorded. The shift can also miss much of a degenerate level's lowering, which matters most in small radicals of heavy metals. Adiabatic values and thresholds are for 0 K, with the same unscaled zero-point energies. Vertical ones have none. An affinity is positive where the anion lies below the neutral.", "neutrals_whose_search_was_refined_in_PBE0-D3(BJ)_in_dft": ["CrO2H(NMe2)", "CrO2(NMe2)", "CrO2H", "NMe2"]}, "checks_against_measurements": ["On 24 measured vertical ionisation energies of transition metals' compounds (d⁰ and d¹⁰ halides and oxides, metallocenes and two carbonyls), ωB97M-V is off by a mean of 0.22 eV (2.3%), which passes the limit of 5% that was set beforehand, as do its trends. It had no case like this one, so this counts as unchecked.", "On 23 measured adiabatic ionisation energies of transition metals' compounds (small oxides, carbonyls, Cp compounds and three monofluorides), ωB97M-V is off by a mean of 0.22 eV (2.9%), which passes the limit of 5% that was set beforehand, as do its trends. It had no case like this one, so this counts as unchecked.", "On 36 measured adiabatic electron affinities of transition metals' compounds (mostly oxides and carbonyls, with only two halides), ωB97M-V is off by a mean of 0.20 eV (9.8%), which passes the limit of 12% that was set beforehand, as do its trends. It had no case like this one, so this counts as unchecked.", "On 14 measured vertical detachment energies (two thirds of them of metal halides' closed-shell anions), ωB97M-V is off by a mean of 0.13 eV (2.7%), but that is too few to judge. It gave no value for 1 more. Its mean signed error is -2.0%, and its largest is 0.22 eV. Its differences between related molecules are 17% off, and 5 of the 5 that are clearly not zero have the right sign. The other methods' mean errors are PBE0-D3(BJ) 11.1% on 14, r²SCAN-D4 15.0% on 14, B2GP-PLYP-D3(BJ) 5.4% on 14, CCSD(T) 1.2% on 14.", "On 16 measured thresholds of dissociative ionisation (of halomethanes, three hydrides and three carbonyls), ωB97M-V is off by a mean of 0.25 eV (2.1%), which passes the limit of 3% that was set beforehand, as do its trends. It had no case like this one, so this counts as unchecked.", "Vertical affinities and the other thresholds have no check of their own."], "check_of_the_search": "120 of these molecules, of up to 25 atoms, were drawn at random and calculated again from other starts, with twice the search. Of 63 main-group ones, 59 kept their ionisation energies and adiabatic affinity within 0.05 eV (about 0.5% of an ionisation energy), and in 1 a value changed by over 0.2 eV or only one search found the ion. Of 57 with a transition metal, 54 kept their ionisation energies and adiabatic affinity within 0.05 eV (about 0.5% of an ionisation energy), and in none a value changed by over 0.2 eV or only one search found the ion.", "check_in_a_second_code": "Psi4 1.11 repeated ωB97M-V's single points for 56 small molecules drawn at random, from its own first guess and with no search for the electronic state. Of 99 adiabatic ionisation energies and affinities, 88 agree within 0.02 eV (about 0.2% of an ionisation energy, or 1% of an affinity), and 9 differ by over 0.1 eV. In 8 of those Psi4's total energies are the higher, as they would be if it stopped in a higher state. The median difference is 0.3 meV. ", "doubts": ["Some of these results are doubtful; see the notes after them."], "ionisation": {"vertical_ionisation_energy": {"eV": {"ωB97M-V": 9.99, "PBE0-D3(BJ)": 9.91, "r²SCAN-D4": 9.83, "B2GP-PLYP-D3(BJ)": 10.07, "CCSD(T)": 10.53}, "agreement": "They agree on its sign, and span 0.70 eV (7% of ωB97M-V's).", "of_which_eV": {"spin–orbit": 0.0}}, "adiabatic_ionisation_energy": {"the_ion_is": "rearranged", "eV": {"ωB97M-V": 6.57, "PBE0-D3(BJ)": 6.56, "r²SCAN-D4": 7.16, "B2GP-PLYP-D3(BJ)": 8.62, "CCSD(T)": 7.5}, "agreement": "They agree on its sign, and span 2.06 eV (31% of ωB97M-V's).", "of_which_eV": {"zero-point": -0.01, "spin–orbit": 0.0}}, "the_ion's_relaxation_from_the_neutral's_structure_in_ωB97M-V_eV": -3.41, "the_orbital_that_is_emptied_in_ωB97M-V": {"percent_on": {"N 2p": 52, "Cr 3d": 15, "H 1s": 14, "O 2p": 13, "C 2p": 4}, "rms_radius_Å": 1.7, "without_that_electron_it_is_a": "doublet"}, "notes": ["CrO2H(NMe2)⁺ has 1 stretched or broken Cr–H bond (2.54 Å) and 1 new O–H contact at a bonding distance (0.97 Å).", "A spectrum is unlikely to show the adiabatic value, since that form is so unlike the neutral, and a barrier may lie between them.", "In the search's def2-SVP, the lowest form with the neutral's bonds is a doublet 3.1 eV higher, which may not be a minimum."]}, "attachment": {"vertical_electron_affinity": {"eV": {"ωB97M-V": 1.64, "PBE0-D3(BJ)": 1.48, "r²SCAN-D4": 1.04, "B2GP-PLYP-D3(BJ)": 0.2, "CCSD(T)": 0.98}, "agreement": "They agree on its sign, and span 1.44 eV (88% of ωB97M-V's).", "of_which_eV": {"spin–orbit": 0.0}}, "adiabatic_electron_affinity": {"eV": {"ωB97M-V": 2.24, "PBE0-D3(BJ)": 2.1, "r²SCAN-D4": 1.75, "B2GP-PLYP-D3(BJ)": 0.78, "CCSD(T)": 1.69}, "agreement": "They agree on its sign, and span 1.46 eV (65% of ωB97M-V's).", "of_which_eV": {"zero-point": 0.1, "spin–orbit": 0.0}}, "anion's_vertical_detachment_energy": {"eV": {"ωB97M-V": 3.09, "PBE0-D3(BJ)": 2.87, "r²SCAN-D4": 2.42, "B2GP-PLYP-D3(BJ)": 3.71, "CCSD(T)": 2.84}, "agreement": "They agree on its sign, and span 1.29 eV (42% of ωB97M-V's).", "of_which_eV": {"spin–orbit": 0.0}}, "the_ion's_relaxation_from_the_neutral's_structure_in_ωB97M-V_eV": -0.5, "the_extra_electron's_orbital_in_the_relaxed_anion_in_ωB97M-V": {"percent_on": {"N 2p": 42, "Cr 3d": 29, "O 2p": 14, "H 1s": 11}, "rms_radius_Å": 1.7, "note": "One of the two states is a broken-symmetry singlet, which can make this orbital too local.", "without_that_electron_it_is_a": "singlet"}}, "breaking": {"a_threshold_is": "The least energy that an electron has to bring, for two parts at rest in their lowest forms. An ion can appear later than that, since no barrier or rate of breaking is calculated, and attachment happens only at the molecule's resonances, which aren't calculated either. A negative threshold means that the step gives out energy. To break a bond into neutrals or an ion pair, an electron usually has to excite the molecule first, which can take several eV more than the energy given. Only the breaks that are listed were calculated, and another, such as one within a ligand or the loss of H2 or HX, may need less.", "breaks": [{"parts": [{"species": "Cr(O)H(NMe2)", "name": "(dimethylamido)hydridooxochromium", "spins": {"Cr(O)H(NMe2)": "triplet", "Cr(O)H(NMe2)⁺": "doublet", "Cr(O)H(NMe2)⁻": "quartet"}, "in_ωB97M-V_eV": {"adiabatic ionisation energy": 8.15, "adiabatic electron affinity": 1.63}}, {"species": "O", "name": "oxygen atom", "spins": {"O": "triplet", "O⁺": "quartet", "O⁻": "doublet"}, "in_ωB97M-V_eV": {"adiabatic ionisation energy": 13.79, "adiabatic electron affinity": 1.47}}], "thresholds": [{"bond dissociation energy at 0 K": "CrO2H(NMe2) → Cr(O)H(NMe2) + O", "eV": {"ωB97M-V": 4.83, "PBE0-D3(BJ)": 4.88, "r²SCAN-D4": 5.85, "B2GP-PLYP-D3(BJ)": 6.81, "CCSD(T)": 5.85}, "agreement": "They agree on its sign, and span 1.98 eV (41% of ωB97M-V's).", "of_which_eV": {"zero-point": -0.18, "spin–orbit": 0.0}}, {"dissociative ionisation": "e⁻ + CrO2H(NMe2) → Cr(O)H(NMe2)⁺ + O + 2 e⁻", "eV": {"ωB97M-V": 12.98, "PBE0-D3(BJ)": 12.98, "r²SCAN-D4": 13.75, "B2GP-PLYP-D3(BJ)": 15.65, "CCSD(T)": 14.05}, "agreement": "They agree on its sign, and span 2.67 eV (21% of ωB97M-V's).", "of_which_eV": {"zero-point": -0.19, "spin–orbit": 0.0}, "dissociation_energy_of_CrO2H(NMe2)⁺_into_these_in_ωB97M-V_eV": 6.4}, {"dissociative ionisation": "e⁻ + CrO2H(NMe2) → Cr(O)H(NMe2) + O⁺ + 2 e⁻", "eV": {"ωB97M-V": 18.62, "PBE0-D3(BJ)": 18.71, "r²SCAN-D4": 19.54, "B2GP-PLYP-D3(BJ)": 20.45, "CCSD(T)": 19.35}, "agreement": "They agree on its sign, and span 1.83 eV (10% of ωB97M-V's).", "of_which_eV": {"zero-point": -0.18, "spin–orbit": 0.0}, "dissociation_energy_of_CrO2H(NMe2)⁺_into_these_in_ωB97M-V_eV": 12.04}, {"dissociative attachment": "e⁻ + CrO2H(NMe2) → Cr(O)H(NMe2)⁻ + O", "eV": {"ωB97M-V": 3.2, "PBE0-D3(BJ)": 3.36, "r²SCAN-D4": 4.58, "B2GP-PLYP-D3(BJ)": 5.6, "CCSD(T)": 4.48}, "agreement": "They agree on its sign, and span 2.40 eV (75% of ωB97M-V's).", "of_which_eV": {"zero-point": -0.27, "spin–orbit": 0.0}, "dissociation_energy_of_CrO2H(NMe2)⁻_into_these_in_ωB97M-V_eV": 5.43}, {"dissociative attachment": "e⁻ + CrO2H(NMe2) → Cr(O)H(NMe2) + O⁻", "eV": {"ωB97M-V": 3.36, "PBE0-D3(BJ)": 3.51, "r²SCAN-D4": 4.36, "B2GP-PLYP-D3(BJ)": 5.43, "CCSD(T)": 4.46}, "agreement": "They agree on its sign, and span 2.07 eV (62% of ωB97M-V's).", "of_which_eV": {"zero-point": -0.18, "spin–orbit": 0.0}, "dissociation_energy_of_CrO2H(NMe2)⁻_into_these_in_ωB97M-V_eV": 5.6}, {"ion pair": "e⁻ + CrO2H(NMe2) → Cr(O)H(NMe2)⁺ + O⁻ + e⁻", "eV": {"ωB97M-V": 11.51, "PBE0-D3(BJ)": 11.61, "r²SCAN-D4": 12.26, "B2GP-PLYP-D3(BJ)": 14.28, "CCSD(T)": 12.65}, "agreement": "They agree on its sign, and span 2.77 eV (24% of ωB97M-V's).", "of_which_eV": {"zero-point": -0.19, "spin–orbit": 0.0}}]}, {"parts": [{"species": "CrO2(NMe2)", "name": "(dimethylamido)dioxochromium", "spins": {"CrO2(NMe2)": "doublet", "CrO2(NMe2)⁺": "singlet", "CrO2(NMe2)⁻": "triplet"}, "in_ωB97M-V_eV": {"adiabatic ionisation energy": 8.83, "adiabatic electron affinity": 2.17}}, {"species": "H", "name": "hydrogen atom", "spins": {"H": "doublet", "H⁺": "singlet", "H⁻": "singlet"}, "in_ωB97M-V_eV": {"adiabatic ionisation energy": 13.45, "adiabatic electron affinity": 0.76}}], "thresholds": [{"bond dissociation energy at 0 K": "CrO2H(NMe2) → CrO2(NMe2) + H", "eV": {"ωB97M-V": 2.24, "PBE0-D3(BJ)": 2.16, "r²SCAN-D4": 2.49, "B2GP-PLYP-D3(BJ)": 4.06, "CCSD(T)": 2.7}, "agreement": "They agree on its sign, and span 1.90 eV (85% of ωB97M-V's).", "of_which_eV": {"zero-point": -0.24, "spin–orbit": 0.0}}, {"dissociative ionisation": "e⁻ + CrO2H(NMe2) → CrO2(NMe2)⁺ + H + 2 e⁻", "eV": {"ωB97M-V": 11.06, "PBE0-D3(BJ)": 10.93, "r²SCAN-D4": 11.08, "B2GP-PLYP-D3(BJ)": 14.31, "CCSD(T)": 11.64}, "agreement": "They agree on its sign, and span 3.38 eV (31% of ωB97M-V's).", "of_which_eV": {"zero-point": -0.27, "spin–orbit": 0.0}, "dissociation_energy_of_CrO2H(NMe2)⁺_into_these_in_ωB97M-V_eV": 4.49}, {"dissociative ionisation": "e⁻ + CrO2H(NMe2) → CrO2(NMe2) + H⁺ + 2 e⁻", "eV": {"ωB97M-V": 15.69, "PBE0-D3(BJ)": 15.8, "r²SCAN-D4": 16.1, "B2GP-PLYP-D3(BJ)": 17.64, "CCSD(T)": 16.3}, "agreement": "They agree on its sign, and span 1.95 eV (12% of ωB97M-V's).", "of_which_eV": {"zero-point": -0.24, "spin–orbit": 0.0}, "dissociation_energy_of_CrO2H(NMe2)⁺_into_these_in_ωB97M-V_eV": 9.12}, {"dissociative attachment": "e⁻ + CrO2H(NMe2) → CrO2(NMe2)⁻ + H", "eV": {"ωB97M-V": 0.07, "PBE0-D3(BJ)": 0.15, "r²SCAN-D4": 0.89, "B2GP-PLYP-D3(BJ)": 1.84, "CCSD(T)": 0.9}, "agreement": "They agree on its sign, and span 1.77 eV (2529% of ωB97M-V's).", "of_which_eV": {"zero-point": -0.32, "spin–orbit": 0.0}, "dissociation_energy_of_CrO2H(NMe2)⁻_into_these_in_ωB97M-V_eV": 2.3}, {"dissociative attachment": "e⁻ + CrO2H(NMe2) → CrO2(NMe2) + H⁻", "eV": {"ωB97M-V": 1.48, "PBE0-D3(BJ)": 1.58, "r²SCAN-D4": 1.81, "B2GP-PLYP-D3(BJ)": 3.55, "CCSD(T)": 1.97}, "agreement": "They agree on its sign, and span 2.07 eV (140% of ωB97M-V's).", "of_which_eV": {"zero-point": -0.24, "spin–orbit": 0.0}, "dissociation_energy_of_CrO2H(NMe2)⁻_into_these_in_ωB97M-V_eV": 3.71}, {"ion pair": "e⁻ + CrO2H(NMe2) → CrO2(NMe2)⁺ + H⁻ + e⁻", "eV": {"ωB97M-V": 10.3, "PBE0-D3(BJ)": 10.35, "r²SCAN-D4": 10.4, "B2GP-PLYP-D3(BJ)": 13.81, "CCSD(T)": 10.91}, "agreement": "They agree on its sign, and span 3.51 eV (34% of ωB97M-V's).", "of_which_eV": {"zero-point": -0.27, "spin–orbit": 0.0}}]}, {"parts": [{"species": "CrO2H", "name": "hydridodioxochromium", "spins": {"CrO2H": "doublet", "CrO2H⁺": "triplet", "CrO2H⁻": "triplet"}, "in_ωB97M-V_eV": {"adiabatic ionisation energy, to CrO2H⁺ (rearranged)": 7.05, "adiabatic electron affinity": 3.19}, "notes": ["CrO2H⁺ has 1 stretched or broken Cr–H bond (2.56 Å) and 1 new O–H contact at a bonding distance (0.97 Å).", "In the search's def2-SVP, the lowest form with the neutral's bonds is a singlet 3.5 eV higher, which may not be a minimum."]}, {"species": "NMe2", "name": "dimethylaminyl radical", "spins": {"NMe2": "doublet", "NMe2⁺": "singlet", "NMe2⁻": "singlet"}, "in_ωB97M-V_eV": {"adiabatic ionisation energy, to NMe2⁺ (rearranged)": 5.76, "adiabatic electron affinity": 0.47}, "notes": ["NMe2⁺ has 1 stretched or broken C–H bond (1.97 Å) and 1 new N–H contact at a bonding distance (1.02 Å).", "In the search's def2-SVP, the lowest form with the neutral's bonds is a triplet 3.2 eV higher, which may not be a minimum."]}], "thresholds": [{"bond dissociation energy at 0 K": "CrO2H(NMe2) → CrO2H + NMe2", "eV": {"ωB97M-V": 3.07, "PBE0-D3(BJ)": 3.13, "r²SCAN-D4": 3.45, "B2GP-PLYP-D3(BJ)": 5.96, "CCSD(T)": 3.81}, "agreement": "They agree on its sign, and span 2.89 eV (94% of ωB97M-V's).", "of_which_eV": {"zero-point": -0.2, "spin–orbit": 0.0}}, {"dissociative ionisation": "e⁻ + CrO2H(NMe2) → CrO2H⁺ (rearranged) + NMe2 + 2 e⁻", "eV": {"ωB97M-V": 10.13, "PBE0-D3(BJ)": 10.22, "r²SCAN-D4": 11.18, "B2GP-PLYP-D3(BJ)": 12.35, "CCSD(T)": 11.34}, "agreement": "They agree on its sign, and span 2.22 eV (22% of ωB97M-V's).", "of_which_eV": {"zero-point": -0.11, "spin–orbit": 0.0}, "dissociation_energy_of_CrO2H(NMe2)⁺_into_these_in_ωB97M-V_eV": 3.55}, {"dissociative ionisation": "e⁻ + CrO2H(NMe2) → CrO2H + NMe2⁺ (rearranged) + 2 e⁻", "eV": {"ωB97M-V": 8.83, "PBE0-D3(BJ)": 9.02, "r²SCAN-D4": 9.44, "B2GP-PLYP-D3(BJ)": 11.69, "CCSD(T)": 9.54}, "agreement": "They agree on its sign, and span 2.86 eV (32% of ωB97M-V's).", "of_which_eV": {"zero-point": -0.05, "spin–orbit": 0.0}, "dissociation_energy_of_CrO2H(NMe2)⁺_into_these_in_ωB97M-V_eV": 2.25}, {"dissociative attachment": "e⁻ + CrO2H(NMe2) → CrO2H⁻ + NMe2", "eV": {"ωB97M-V": -0.12, "PBE0-D3(BJ)": 0.01, "r²SCAN-D4": 0.66, "B2GP-PLYP-D3(BJ)": 1.82, "CCSD(T)": 0.9}, "agreement": "They disagree on its sign, and span 1.94 eV (1617% of ωB97M-V's).", "of_which_eV": {"zero-point": -0.25, "spin–orbit": 0.0}, "dissociation_energy_of_CrO2H(NMe2)⁻_into_these_in_ωB97M-V_eV": 2.11}, {"dissociative attachment": "e⁻ + CrO2H(NMe2) → CrO2H + NMe2⁻", "eV": {"ωB97M-V": 2.61, "PBE0-D3(BJ)": 2.73, "r²SCAN-D4": 3.05, "B2GP-PLYP-D3(BJ)": 5.49, "CCSD(T)": 3.29}, "agreement": "They agree on its sign, and span 2.88 eV (110% of ωB97M-V's).", "of_which_eV": {"zero-point": -0.27, "spin–orbit": 0.0}, "dissociation_energy_of_CrO2H(NMe2)⁻_into_these_in_ωB97M-V_eV": 4.84}, {"ion pair": "e⁻ + CrO2H(NMe2) → CrO2H⁻ + NMe2⁺ (rearranged) + e⁻", "eV": {"ωB97M-V": 5.63, "PBE0-D3(BJ)": 5.9, "r²SCAN-D4": 6.65, "B2GP-PLYP-D3(BJ)": 7.55, "CCSD(T)": 6.63}, "agreement": "They agree on its sign, and span 1.92 eV (34% of ωB97M-V's).", "of_which_eV": {"zero-point": -0.1, "spin–orbit": 0.0}}]}], "notes": ["In ωB97M-V the lowest dissociative ionisation here is e⁻ + CrO2H(NMe2) → CrO2H + NMe2⁺ (rearranged) + 2 e⁻, at 8.83 eV. It's the lowest in the other methods too.", "Of the thresholds given, the lowest whose ion keeps its own bonds is e⁻ + CrO2H(NMe2) → CrO2(NMe2)⁺ + H + 2 e⁻, at 11.06 eV.", "In ωB97M-V the lowest dissociative attachment here is e⁻ + CrO2H(NMe2) → CrO2H⁻ + NMe2, at -0.12 eV. It's the lowest in the other methods too."]}, "structures": [{"species": "CrO2H(NMe2)", "spin": "singlet", "in_ωB97X-D3(BJ)": {"parts": [{"part": "Cr", "count": 1, "Hirshfeld_charge_e": 0.64}, {"part": "O", "count": 2, "distances_Å": {"Cr–O": 1.552}, "Hirshfeld_charge_e": -0.33}, {"part": "H", "count": 1, "distances_Å": {"Cr–H": 1.555}, "Hirshfeld_charge_e": -0.08}, {"part": "NMe2", "count": 1, "distances_Å": {"Cr–N": 1.759}, "Hirshfeld_charge_e": 0.1}], "angles_degrees": {"H–Cr–N": [101], "H–Cr–O": [103], "N–Cr–O": [115], "O–Cr–O": [117]}, "zero_point_energy_eV": 2.672, "atoms_Å": "Cr 0.000 0.000 0.000; O 0.637 0.935 1.063; O -1.192 -0.881 0.460; H -0.667 1.000 -0.988; C 2.531 -0.364 -1.213; N 1.153 -0.811 -1.052; C 0.838 -2.034 -1.781; H 2.727 -0.135 -2.274; H 3.225 -1.160 -0.894; H 2.712 0.536 -0.613; H -0.199 -2.335 -1.592; H 0.974 -1.867 -2.863; H 1.516 -2.846 -1.466"}}, {"species": "CrO2H(NMe2)⁺", "spin": "doublet", "⟨S²⟩_in_ωB97M-V": 1.49, "starts_relaxed": {"by the learned potential": 26, "by DFT": 3}, "in_ωB97X-D3(BJ)": {"parts": [{"part": "Cr", "count": 1, "Hirshfeld_charge_e": 0.86, "Hirshfeld_spin": 1.92}, {"part": "O", "count": 1, "distances_Å": {"Cr–O": 1.721}, "Hirshfeld_charge_e": -0.32, "Hirshfeld_spin": 0.02}, {"part": "O", "count": 1, "distances_Å": {"Cr–O": 1.518}, "Hirshfeld_charge_e": -0.23, "Hirshfeld_spin": -0.17}, {"part": "H", "count": 1, "distances_Å": {"Cr–H": 2.54}, "Hirshfeld_charge_e": 0.23, "Hirshfeld_spin": 0.0}, {"part": "NMe2", "count": 1, "distances_Å": {"Cr–N": 1.889}, "Hirshfeld_charge_e": 0.46, "Hirshfeld_spin": -0.77}], "angles_degrees": {"H–Cr–N": [130], "H–Cr–O": [14, 118], "N–Cr–O": [112, 116], "O–Cr–O": [132]}, "zero_point_energy_eV": 2.664, "atoms_Å": "Cr 0.000 0.000 0.000; O 0.515 1.609 0.326; O -1.051 -0.881 0.652; H 0.326 2.342 0.928; C 1.914 -0.187 -2.166; N 0.872 -0.878 -1.428; C 0.580 -2.229 -1.865; H 1.631 -0.144 -3.232; H 2.851 -0.766 -2.090; H 2.067 0.828 -1.777; H -0.210 -2.680 -1.255; H 0.273 -2.201 -2.926; H 1.502 -2.832 -1.802"}}, {"species": "CrO2H(NMe2)⁻", "spin": "doublet", "⟨S²⟩_in_ωB97M-V": 0.77, "starts_relaxed": {"by the learned potential": 26, "by DFT": 3}, "in_ωB97X-D3(BJ)": {"parts": [{"part": "Cr", "count": 1, "Hirshfeld_charge_e": 0.5, "Hirshfeld_spin": 0.99}, {"part": "O", "count": 2, "distances_Å": {"Cr–O": 1.591}, "Hirshfeld_charge_e": -0.48, "Hirshfeld_spin": -0.04}, {"part": "H", "count": 1, "distances_Å": {"Cr–H": 1.599}, "Hirshfeld_charge_e": -0.17, "Hirshfeld_spin": 0.0}, {"part": "NMe2", "count": 1, "distances_Å": {"Cr–N": 1.891}, "Hirshfeld_charge_e": -0.36, "Hirshfeld_spin": 0.07}], "angles_degrees": {"H–Cr–N": [99], "H–Cr–O": [106], "N–Cr–O": [110, 111], "O–Cr–O": [122]}, "zero_point_energy_eV": 2.575, "atoms_Å": "Cr 0.000 0.000 0.000; O -0.925 0.584 -1.155; O 0.577 0.916 1.167; H -0.871 -1.135 0.713; C 2.592 -0.465 -1.126; N 1.363 -1.099 -0.714; C 0.958 -2.136 -1.628; H 2.522 0.024 -2.127; H 3.423 -1.204 -1.190; H 2.882 0.307 -0.397; H 0.017 -2.597 -1.290; H 0.790 -1.760 -2.665; H 1.725 -2.941 -1.693"}}], "notes_on_the_results": {"doubts": ["ωB97M-V is 1.29 eV from CCSD(T) for e⁻ + CrO2H(NMe2) → Cr(O)H(NMe2)⁻ + O (and over 0.35 eV for the vertical ionisation energy, the adiabatic electron affinity, the vertical electron affinity, the adiabatic ionisation energy and 17 more thresholds), so the main value is unsure.", "CCSD(T) is unsure, since its triples move it by 2.07 eV for e⁻ + CrO2H(NMe2) → Cr(O)H(NMe2)⁻ + O (and over 0.6 eV for the adiabatic electron affinity, the vertical ionisation energy, the vertical electron affinity, the adiabatic ionisation energy and 17 more thresholds).", "The double hybrid lies 3.40 eV outside the other functionals' range for e⁻ + CrO2H(NMe2) → CrO2(NMe2)⁺ + H⁻ + e⁻ (and over 0.6 eV for the anion's vertical detachment energy, the vertical electron affinity, the adiabatic electron affinity, the adiabatic ionisation energy and 17 more thresholds). Either side may be wrong, as where one determinant describes a species badly.", "In ωB97M-V, CrO2H(NMe2)⁺ is a mixture of spins (⟨S²⟩ is 1.49, against 0.75 for a pure doublet), and no energy is corrected for that.", "In the reference determinant of B2GP-PLYP-D3(BJ), CrO2H(NMe2)⁻ is a mixture of spins (⟨S²⟩ is 0.94, against 0.75 for a pure doublet), which makes B2GP-PLYP-D3(BJ) less sure.", "In the reference determinant of B2GP-PLYP-D3(BJ), Cr(O)H(NMe2) is a mixture of spins (⟨S²⟩ is 2.24, against 2.00 for a pure triplet), which makes B2GP-PLYP-D3(BJ) less sure.", "In ωB97M-V, Cr(O)H(NMe2)⁺ is a mixture of spins (⟨S²⟩ is 1.38, against 0.75 for a pure doublet), and no energy is corrected for that.", "In the reference determinant of CCSD(T), CrO2(NMe2) is a mixture of spins (⟨S²⟩ is 1.12, against 0.75 for a pure doublet), which makes CCSD(T) and B2GP-PLYP-D3(BJ) less sure.", "In ωB97M-V, CrO2(NMe2)⁺ is a mixture of spins (⟨S²⟩ is 0.72, against 0.00 for a pure singlet), and no energy is corrected for that.", "In the reference determinant of B2GP-PLYP-D3(BJ), CrO2H is a mixture of spins (⟨S²⟩ is 1.63, against 0.75 for a pure doublet), which makes B2GP-PLYP-D3(BJ) less sure.", "In the reference determinant of CCSD(T), CrO2H⁺ is a mixture of spins (⟨S²⟩ is 2.19, against 2.00 for a pure triplet), which makes CCSD(T) and B2GP-PLYP-D3(BJ) less sure.", "In the reference determinant of CCSD(T), CrO2H(NMe2)⁺ at the neutral's structure is a mixture of spins (⟨S²⟩ is 1.41, against 0.75 for a pure doublet), which makes CCSD(T) less sure.", "In ωB97M-V, CrO2H(NMe2) at the anion's structure is a mixture of spins (⟨S²⟩ is 0.45, against 0.00 for a pure singlet), and no energy is corrected for that."]}, "run_times": ["ωB97X-D3(BJ) relaxations of a neutral species, with its vibrations, and its single points in four functionals and with spin–orbit coupling, and its ions at that structure, its Hartree–Fock orbitals and its dipole in small fields, in PySCF, 2 runs (12 to 13 atoms): 568 to 1,160 s each on 8 vCPUs (AMD EPYC).", "CCSD(T) in a quadruple-zeta basis, in PySCF, 18 runs (12 to 13 atoms): 605 to 6,508 s each on 16 vCPUs (AMD EPYC, Intel Xeon).", "search over the ions' shapes, conformers and spins, with the learned potential OrbMol-v2, 5 runs (4 to 13 atoms): 28 to 78 s each on 4 vCPUs (AMD EPYC).", "ωB97X-D3(BJ) relaxations of a cation, with its vibrations, and its single points in four functionals and with spin–orbit coupling, in PySCF, 2 runs (12 to 13 atoms): 967 to 1,110 s each on 8 vCPUs (AMD EPYC).", "ωB97X-D3(BJ) relaxations of an anion, with its vibrations, and its single points in four functionals and with spin–orbit coupling, in PySCF, 2 runs (12 to 13 atoms): 1,063 to 1,901 s each on 8 vCPUs (AMD EPYC).", "search over shapes, conformers and spins, with the learned potential OrbMol-v2 (12 atoms): 46 s on 4 vCPUs (AMD EPYC).", "ωB97X-D3(BJ) relaxations of a neutral species, with its vibrations, and its single points in four functionals and with spin–orbit coupling, and its ions at that structure, its Hartree–Fock orbitals and its dipole in small fields, in PySCF, 5 runs (1 to 12 atoms): 6 to 2,345 s each on 4 vCPUs (AMD EPYC).", "ωB97X-D3(BJ) relaxations of a cation, with its vibrations, and its single points in four functionals and with spin–orbit coupling, in PySCF, 5 runs (1 to 12 atoms): 4 to 1,563 s each on 4 vCPUs (AMD EPYC, Intel Xeon).", "ωB97X-D3(BJ) relaxations of an anion, with its vibrations, and its single points in four functionals and with spin–orbit coupling, in PySCF, 5 runs (1 to 12 atoms): 4 to 1,887 s each on 4 vCPUs (AMD EPYC).", "CCSD(T) in a quadruple-zeta basis, in PySCF, 9 runs (1 to 9 atoms): 4 to 250 s each on 4 vCPUs (AMD EPYC, Intel Xeon).", "CCSD(T) in a quadruple-zeta basis, in PySCF, 6 runs (4 atoms): 50 to 223 s each on 8 vCPUs (AMD EPYC, Intel Xeon).", "a repeat of two charges' ωB97M-V single points, for the orbital between them, in PySCF (13 atoms): 365 s on 8 vCPUs (AMD EPYC)."]}